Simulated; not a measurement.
{"formula": "CuSiO3·H2O", "space_group": "R-3", "property": "effective masses", "method": {"name": "r²SCAN without spin–orbit coupling or phonons, as the bare bands' conductivity masses, averaged over each edge's carriers at 300 K", "program": "The DFT code and BoltzTraP2 26.3.1"}, "notes": ["A carrier's mass is the harmonic mean over directions.", "The distance to the next band is the least at one k-point, among the states within 0.1 eV of the edge.", "The moments are held in their order, which a real crystal may have lost at 300 K. Another order, even of nearly the same energy, can halve or double a heavy mass.", "The remaining notes are on the crystal's structure and ground state.", "r²SCAN can choose the wrong magnetic order, or give one to a crystal that really has none."], "caution": "Some of these results are doubtful; see the notes after them.", "values": {"electron_mass_mₑ": 41, "electron_masses_by_direction_mₑ": {"in the ab plane": 39, "along c": 45}, "electron_density_of_states_mass_mₑ": 16, "effective_density_of_conduction_states_at_300_K_per_cm3": 1.7e+21, "distance_to_the_next_conduction_band_of_its_spin_eV": 0.0, "hole_mass_mₑ": 9.5, "hole_masses_by_direction_mₑ": {"in the ab plane": 10, "along c": 8.7}, "hole_density_of_states_mass_mₑ": 5.5, "effective_density_of_valence_states_at_300_K_per_cm3": 3.2e+20, "distance_to_the_next_valence_band_of_its_spin_eV": 0.0}, "structure": {"cell": {"a": 14.58, "c": 7.756}, "sites": [["Cu", "18f", 0.0033, 0.406, 0.4357], ["H", "18f", 0.0279, 0.1521, 0.9547], ["H", "18f", 0.0615, 0.887, 0.1914], ["Si", "18f", 0.0415, 0.8243, 0.5414], ["O", "18f", 0.0189, 0.7191, 0.4357], ["O", "18f", 0.0443, 0.8626, 0.0726], ["O", "18f", 0.0656, 0.5584, 0.3821], ["O", "18f", 0.0716, 0.1806, 0.4166]], "relaxed_in": "r²SCAN", "starting_structure": "a measured one from the Crystallography Open Database"}, "ground_state": {"method": "r²SCAN", "program": "dft", "energy_above_hull_meV_per_atom": 22, "magnetic_order": "antiferromagnetic"}, "notes_on_the_results": {"notes": ["The gap of these bands, 1.84 eV, is well under HSE06's, 4.39, but HSE06 can overstate the gaps of such compounds, so either may be the nearer.", "The magnetic cell is twice as large as the crystal's primitive cell. That folds the bands, so the next band can be the same one, brought from another wavevector.", "The remaining notes are on the crystal's structure and ground state.", "Without a U, the gap in r²SCAN of a compound with moments on an open d shell can be several times too narrow."], "on_the_method": {"known_error": "We have no test on magnets or on bands as narrow as its electrons' and holes', whose masses depend strongly on the functional, and whose real carriers often hop as small polarons."}}, "run_times": {"this_property": ["r²SCAN single point with band energies, 7 runs (96 atoms, 54 k-points, spin-polarised): from 39 s (bands at 7 k-points) to 5.5 min (bands at 160 k-points) on 16 vCPUs (AMD EPYC), summing to 24 min.", "BoltzTraP2, band interpolation and Boltzmann transport (96 atoms, 36 bands, 80 irreducible k-points): 5 s on 4 vCPUs (AMD EPYC).", "Together these used 6.4 vCPU-hours."]}}